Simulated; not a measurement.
{"material": "amorphous B₂Sr₂O₅ on InAs", "family": "amorphous insulators on silicon, germanium and other cubic channels", "design": {"channel": "InAs", "host": "B", "guest": "Sr", "share": 0.5, "nitrogen": 0}, "what": "one periodic stack of amorphous B₂Sr₂O₅ and InAs(001), with two interfaces", "formula": "In48Sr38As40B38O107", "method": "A stack is periodic, with two abrupt interfaces on InAs(001), and has no native oxide, interlayer, hydrogen or fixed charge. Both of the channel's faces end in In. The insulator has just enough extra anions to take the electrons of the faces' cut bonds. The insulator was melted and quenched between the faces by the learned potential PET-MAD, with every mass set to 25 u, under restraints that keep the channel whole, its back bonds free of anions, the anions apart and the film unpolarised. Then r²SCAN relaxed it for up to about eight steps at one k-point, with the channel's inner planes held, and lined up the two sides by the potentials at their atoms. The insulator's edges are medians over 6 cells of the glass alone, which PET-MAD quenched and r²SCAN relaxed. They are from PBE0 with 1/ε∞ of exact exchange, in one snapshot of PET-MAD's zero-point and 300 K vibrations. The channel's edges are HSE06's at r²SCAN's lattice, with the valence edge raised as spin–orbit coupling raises r²SCAN's. The code is our DFT code, but for the channel's lattice and spin–orbit shift and the glass's ε∞, which are VASP's.", "check_against_measurements": {"summary": "This method failed its check, against internal photoemission from one group on 12 channels and photoemission from seven groups on silicon. Between channels, a change in the insulator's conduction edge over the channel's valence edge was 0.68 eV off (root mean square), where 0.5 was allowed and predicting no change gives 0.70. A change of insulator was 0.69 eV off for electrons, against 0.64, and 0.87 for holes, against 0.92. Without silica, both were about twice as far off as predicting no change. Against internal photoemission, the conduction edges of insulators other than silica lay 0.5 eV too low on silicon, on average, and 0.5 eV too high on germanium. Barriers for holes were 0.7 eV too high on average, and Al₂O₃'s and HfO₂'s on silicon 0.9 to 2.3 eV too high. Nine of the alloy channels weren't compared, SiGe among them. The channel's gap, which the barrier for electrons subtracts, is unchecked, as are the density, the permittivity and the bonds.", "properties": {}}, "caveats": ["The potential feels no long-range field, and it sets where the ions near the interface end up, and so the interface's dipole. Melting eight pairs again in r²SCAN moved their mean barriers by up to 0.7 eV, and the standard errors leave that out.", "A stack has a gap if r²SCAN gives it over 0.3 eV at its one k-point. The others are averaged in, and the mean is unsound if they are the majority.", "By our own rule, a cell is partly crystallised if its cations' strongest Bragg peak is over half a perfect crystal's. Glassy ones have 0.15 to 0.4 of it, and some lie between.", "The hybrid's gaps of these glasses can miss those of real films by about 2 eV either way. Silica's is 9.9 eV against a measured 8.9 (Afanas'ev and Stesmans, 2000)."], "this_stack": {"electron_barrier_ev": 3.74, "hole_barrier_ev": 2.756, "r2scan_gap_at_one_k_point_ev": 1.328}, "mean_of_all_stacks": {"electron_barrier_ev": 3.732, "hole_barrier_ev": 2.763, "percent_with_a_gap": 100.0}, "partly_crystallised": false, "strongest_bragg_peak_of_the_cations": 0.13, "mean_atom_of_the_channel_faces": {"bonds_to_insulator_anions": 2.25, "bonds_to_insulator_cations": 0.0, "bonds_along_the_face": 0.0, "share_with_under_four_bonds": 0.0}, "largest_force_left_ev_angstrom": 0.147, "quench_ps": 14.1, "structure_from_learned_potential": {"lattice_angstrom": [[12.219, 0.0, 0.0], [0.0, 12.219, 0.0], [0.0, 0.0, 36.591]], "sites_fractional": [["In", 0.9875, 0.9803, 0.4199], ["In", 0.243, 0.2598, 0.4158], ["In", 0.9475, 0.4711, 0.4203], ["In", 0.259, 0.7328, 0.4225], ["In", 0.5206, 0.0485, 0.4118], ["In", 0.7588, 0.2398, 0.4062], ["In", 0.5012, 0.498, 0.42], ["In", 0.7663, 0.782, 0.4178], ["As", 0.111, 0.385, 0.3786], ["As", 0.3644, 0.1344, 0.3735], ["As", 0.1303, 0.8648, 0.3805], ["As", 0.3827, 0.6227, 0.377], ["As", 0.6222, 0.376, 0.3751], ["As", 0.8934, 0.1157, 0.3722], ["As", 0.6208, 0.8841, 0.3769], ["As", 0.8693, 0.63, 0.3778], ["In", 0.0061, 0.2547, 0.3328], ["In", 0.2446, 0.9935, 0.3348], ["In", 0.0026, 0.748, 0.3352], ["In", 0.2488, 0.5012, 0.3353], ["In", 0.499, 0.2533, 0.3327], ["In", 0.7506, 0.9988, 0.3335], ["In", 0.503, 0.7522, 0.3345], ["In", 0.7489, 0.5034, 0.3343], ["As", 0.125, 0.125, 0.2922], ["As", 0.375, 0.375, 0.2922], ["As", 0.125, 0.625, 0.2922], ["As", 0.375, 0.875, 0.2922], ["As", 0.625, 0.125, 0.2922], ["As", 0.875, 0.375, 0.2922], ["As", 0.625, 0.625, 0.2922], ["As", 0.875, 0.875, 0.2922], ["In", 0.0, 0.0, 0.2504], ["In", 0.25, 0.25, 0.2504], ["In", 0.0, 0.5, 0.2504], ["In", 0.25, 0.75, 0.2504], ["In", 0.5, 0.0, 0.2504], ["In", 0.75, 0.25, 0.2504], ["In", 0.5, 0.5, 0.2504], ["In", 0.75, 0.75, 0.2504], ["As", 0.125, 0.375, 0.2087], ["As", 0.375, 0.125, 0.2087], ["As", 0.125, 0.875, 0.2087], ["As", 0.375, 0.625, 0.2087], ["As", 0.625, 0.375, 0.2087], ["As", 0.875, 0.125, 0.2087], ["As", 0.625, 0.875, 0.2087], ["As", 0.875, 0.625, 0.2087], ["In", 0.0, 0.25, 0.167], ["In", 0.25, 0.0, 0.167], ["In", 0.0, 0.75, 0.167], ["In", 0.25, 0.5, 0.167], ["In", 0.5, 0.25, 0.167], ["In", 0.75, 0.0, 0.167], ["In", 0.5, 0.75, 0.167], ["In", 0.75, 0.5, 0.167], ["As", 0.125, 0.125, 0.1252], ["As", 0.375, 0.375, 0.1252], ["As", 0.125, 0.625, 0.1252], ["As", 0.375, 0.875, 0.1252], ["As", 0.625, 0.125, 0.1252], ["As", 0.875, 0.375, 0.1252], ["As", 0.625, 0.625, 0.1252], ["As", 0.875, 0.875, 0.1252], ["In", 0.0007, 0.9986, 0.083], ["In", 0.2488, 0.2519, 0.0849], ["In", 0.0007, 0.4981, 0.0819], ["In", 0.2448, 0.7503, 0.0824], ["In", 0.5068, 0.9968, 0.0847], ["In", 0.7471, 0.2543, 0.081], ["In", 0.5024, 0.4997, 0.0836], ["In", 0.7489, 0.7475, 0.083], ["As", 0.1296, 0.3714, 0.0398], ["As", 0.3823, 0.1276, 0.047], ["As", 0.1186, 0.8726, 0.0392], ["As", 0.3734, 0.6239, 0.041], ["As", 0.6322, 0.3922, 0.0397], ["As", 0.8807, 0.1205, 0.0374], ["As", 0.6284, 0.8763, 0.0405], ["As", 0.8682, 0.6204, 0.0393], ["In", 0.0484, 0.2064, 0.0007], ["In", 0.2647, 0.0003, 0.0061], ["In", 0.9698, 0.763, 0.9981], ["In", 0.2773, 0.4753, 0.9991], ["In", 0.4856, 0.2707, 0.007], ["In", 0.7737, 0.9745, 0.9965], ["In", 0.4784, 0.7725, 0.0022], ["In", 0.7425, 0.5362, 0.9862], ["B", 0.0334, 0.1983, 0.8633], ["B", 0.8343, 0.8035, 0.5751], ["O", 0.2008, 0.8444, 0.8317], ["O", 0.7917, 0.8666, 0.6024], ["O", 0.8302, 0.0427, 0.7578], ["O", 0.6486, 0.1389, 0.4345], ["O", 0.2066, 0.5519, 0.9539], ["B", 0.3873, 0.3885, 0.4741], ["Sr", 0.3965, 0.7329, 0.6011], ["O", 0.5353, 0.8262, 0.6362], ["B", 0.8722, 0.9665, 0.7341], ["Sr", 0.5328, 0.37, 0.922], ["O", 0.2742, 0.5227, 0.7149], ["O", 0.4835, 0.8319, 0.5496], ["O", 0.1161, 0.6793, 0.5378], ["Sr", 0.1756, 0.8758, 0.4988], ["O", 0.225, 0.6978, 0.8748], ["B", 0.9628, 0.2874, 0.9243], ["B", 0.1012, 0.5888, 0.9501], ["O", 0.7067, 0.1121, 0.8474], ["Sr", 0.1143, 0.2791, 0.7894], ["O", 0.1425, 0.1949, 0.869], ["O", 0.3676, 0.0868, 0.9094], ["Sr", 0.4896, 0.6772, 0.5067], ["O", 0.1027, 0.9271, 0.6529], ["O", 0.0027, 0.3389, 0.5568], ["B", 0.029, 0.357, 0.7064], ["B", 0.2855, 0.2247, 0.6462], ["Sr", 0.1326, 0.1112, 0.6987], ["O", 0.5459, 0.5645, 0.9185], ["O", 0.9638, 0.2579, 0.8879], ["O", 0.221, 0.2688, 0.6733], ["O", 0.3429, 0.2945, 0.623], ["O", 0.8385, 0.535, 0.6294], ["B", 0.1918, 0.861, 0.6496], ["B", 0.9325, 0.507, 0.7978], ["O", 0.9137, 0.7131, 0.6529], ["Sr", 0.7005, 0.0051, 0.4825], ["B", 0.6994, 0.6164, 0.4716], ["B", 0.3973, 0.9059, 0.5514], ["Sr", 0.4788, 0.633, 0.698], ["Sr", 0.8604, 0.2024, 0.5703], ["O", 0.275, 0.8769, 0.6263], ["O", 0.2313, 0.0915, 0.7596], ["B", 0.5692, 0.3339, 0.7153], ["Sr", 0.8132, 0.1927, 0.7131], ["O", 0.8404, 0.605, 0.9438], ["Sr", 0.0133, 0.8039, 0.7031], ["Sr", 0.8127, 0.2949, 0.844], ["B", 0.6362, 0.7888, 0.843], ["B", 0.6843, 0.0787, 0.6447], ["O", 0.2073, 0.5897, 0.4503], ["O", 0.6144, 0.1853, 0.5126], ["O", 0.441, 0.5761, 0.8157], ["Sr", 0.7132, 0.8162, 0.665], ["B", 0.9281, 0.5861, 0.9211], ["O", 0.8355, 0.359, 0.4407], ["O", 0.8428, 0.856, 0.7358], ["O", 0.6797, 0.6571, 0.7009], ["O", 0.5282, 0.6518, 0.7629], ["Sr", 0.608, 0.9524, 0.5859], ["O", 0.0842, 0.0264, 0.4642], ["O", 0.7339, 0.8135, 0.8278], ["O", 0.4325, 0.9993, 0.4592], ["O", 0.6647, 0.3498, 0.8061], ["B", 0.6536, 0.1451, 0.9579], ["B", 0.4404, 0.1538, 0.8921], ["O", 0.2056, 0.0846, 0.5105], ["B", 0.2496, 0.7956, 0.7093], ["O", 0.1817, 0.4533, 0.7677], ["B", 0.0358, 0.9054, 0.8924], ["O", 0.4184, 0.014, 0.5599], ["O", 0.5412, 0.1031, 0.8814], ["O", 0.3105, 0.6115, 0.5412], ["O", 0.5482, 0.8473, 0.4721], ["O", 0.3313, 0.3482, 0.5031], ["O", 0.0784, 0.6964, 0.9598], ["O", 0.4756, 0.4601, 0.4774], ["Sr", 0.3893, 0.4444, 0.7652], ["B", 0.31, 0.1383, 0.7818], ["O", 0.6275, 0.2788, 0.6897], ["O", 0.8614, 0.8581, 0.9679], ["Sr", 0.544, 0.2657, 0.6281], ["O", 0.7529, 0.2022, 0.9562], ["B", 0.9931, 0.3067, 0.6427], ["Sr", 0.922, 0.6866, 0.5104], ["B", 0.5124, 0.5317, 0.614], ["O", 0.5178, 0.5685, 0.5777], ["Sr", 0.2487, 0.0298, 0.8594], ["Sr", 0.4427, 0.6673, 0.8743], ["O", 0.9294, 0.6337, 0.8876], ["O", 0.7529, 0.374, 0.7465], ["O", 0.0293, 0.2711, 0.7293], ["Sr", 0.4227, 0.9642, 0.6634], ["O", 0.3759, 0.3591, 0.9727], ["B", 0.7717, 0.3126, 0.9499], ["O", 0.3677, 0.358, 0.438], ["O", 0.5974, 0.4709, 0.6276], ["O", 0.5717, 0.2968, 0.7531], ["O", 0.9044, 0.8578, 0.5487], ["O", 0.0772, 0.729, 0.4626], ["O", 0.3716, 0.0687, 0.8045], ["B", 0.9035, 0.9755, 0.5511], ["O", 0.5517, 0.7374, 0.8213], ["O", 0.4158, 0.2567, 0.8815], ["Sr", 0.7147, 0.5231, 0.5731], ["O", 0.0214, 0.5281, 0.9333], ["O", 0.2014, 0.7696, 0.6745], ["O", 0.7709, 0.7032, 0.4677], ["Sr", 0.2359, 0.4517, 0.6524], ["O", 0.157, 0.2117, 0.4627], ["O", 0.3683, 0.8934, 0.9781], ["B", 0.1491, 0.1086, 0.4794], ["O", 0.9735, 0.2017, 0.6352], ["O", 0.325, 0.2498, 0.7851], ["O", 0.046, 0.2665, 0.9468], ["O", 0.4632, 0.7231, 0.9448], ["O", 0.8467, 0.9156, 0.4415], ["O", 0.5552, 0.1972, 0.9601], ["Sr", 0.8362, 0.9949, 0.8208], ["O", 0.6995, 0.3926, 0.9583], ["O", 0.8698, 0.3428, 0.9349], ["B", 0.506, 0.6498, 0.7987], ["O", 0.7029, 0.5576, 0.5036], ["Sr", 0.052, 0.6906, 0.8413], ["Sr", 0.6753, 0.3695, 0.4821], ["O", 0.1728, 0.4225, 0.5718], ["Sr", 0.7291, 0.7071, 0.7629], ["O", 0.8164, 0.6964, 0.5685], ["O", 0.658, 0.2609, 0.8858], ["Sr", 0.3707, 0.4149, 0.566], ["Sr", 0.2525, 0.7715, 0.9397], ["B", 0.5426, 0.639, 0.9453], ["B", 0.6086, 0.2562, 0.5422], ["Sr", 0.2083, 0.026, 0.5862], ["O", 0.2899, 0.1116, 0.643], ["Sr", 0.3085, 0.8948, 0.7757], ["O", 0.9526, 0.881, 0.8732], ["O", 0.6611, 0.0324, 0.957], ["O", 0.2916, 0.8684, 0.5497], ["O", 0.61, 0.8044, 0.8792], ["B", 0.2123, 0.6446, 0.5401], ["O", 0.9841, 0.0263, 0.5704], ["O", 0.9539, 0.4128, 0.8097], ["Sr", 0.7946, 0.7726, 0.9084], ["O", 0.3573, 0.8246, 0.7115], ["O", 0.0501, 0.3795, 0.6201], ["O", 0.0939, 0.4508, 0.7079], ["O", 0.5183, 0.4314, 0.7101], ["O", 0.9551, 0.3529, 0.6763], ["Sr", 0.4082, 0.1464, 0.5117], ["O", 0.9166, 0.6067, 0.7899], ["B", 0.4475, 0.8862, 0.4648], ["O", 0.625, 0.5983, 0.4441], ["B", 0.0747, 0.3787, 0.5819], ["B", 0.1848, 0.4784, 0.7319], ["O", 0.3411, 0.852, 0.8784], ["O", 0.7431, 0.0289, 0.6719], ["O", 0.1801, 0.1213, 0.9797], ["O", 0.4163, 0.553, 0.6332], ["O", 0.572, 0.0705, 0.6418], ["B", 0.1039, 0.6205, 0.4604], ["O", 0.5115, 0.2688, 0.5605], ["O", 0.8181, 0.0291, 0.5352], ["O", 0.6987, 0.3246, 0.5488], ["Sr", 0.5065, 0.2219, 0.8161], ["Sr", 0.7195, 0.4742, 0.6841], ["O", 0.9513, 0.9984, 0.7084], ["B", 0.6425, 0.1592, 0.8731], ["O", 0.1228, 0.9264, 0.909], ["O", 0.9798, 0.1591, 0.8334], ["Sr", 0.1281, 0.3779, 0.5049], ["B", 0.8791, 0.6251, 0.6391], ["O", 0.0256, 0.537, 0.4686], ["O", 0.6123, 0.6449, 0.9751], ["O", 0.1798, 0.8006, 0.7382], ["Sr", 0.2421, 0.2402, 0.9294], ["O", 0.3534, 0.8157, 0.4641], ["Sr", 0.9166, 0.0082, 0.6361], ["B", 0.2552, 0.7983, 0.8611], ["O", 0.7374, 0.1295, 0.6158], ["Sr", 0.4971, 0.9348, 0.9213], ["B", 0.6708, 0.3455, 0.7693]]}, "structure_after_r2scan": {"lattice_angstrom": [[12.219, 0.0, 0.0], [0.0, 12.219, 0.0], [0.0, 0.0, 36.591]], "sites_fractional": [["In", 0.979, 0.9487, 0.4264], ["In", 0.2339, 0.2628, 0.4159], ["In", 0.9398, 0.4935, 0.4213], ["In", 0.2846, 0.7466, 0.416], ["In", 0.5323, 0.0651, 0.4126], ["In", 0.7714, 0.2486, 0.4066], ["In", 0.5054, 0.4929, 0.42], ["In", 0.7217, 0.7886, 0.4282], ["As", 0.1034, 0.3906, 0.3792], ["As", 0.3636, 0.1364, 0.3761], ["As", 0.1307, 0.8658, 0.3806], ["As", 0.3908, 0.6152, 0.3745], ["As", 0.6276, 0.3761, 0.3744], ["As", 0.8999, 0.1087, 0.3764], ["As", 0.6183, 0.8944, 0.3759], ["As", 0.8527, 0.6453, 0.3795], ["In", 0.0033, 0.2516, 0.3344], ["In", 0.245, 0.9955, 0.3353], ["In", 0.9984, 0.7439, 0.3364], ["In", 0.2447, 0.4975, 0.3354], ["In", 0.4987, 0.2531, 0.3334], ["In", 0.757, 0.0044, 0.3343], ["In", 0.5058, 0.7553, 0.334], ["In", 0.7541, 0.5081, 0.3345], ["As", 0.125, 0.125, 0.2922], ["As", 0.375, 0.375, 0.2922], ["As", 0.125, 0.625, 0.2922], ["As", 0.375, 0.875, 0.2922], ["As", 0.625, 0.125, 0.2922], ["As", 0.875, 0.375, 0.2922], ["As", 0.625, 0.625, 0.2922], ["As", 0.875, 0.875, 0.2922], ["In", 0.0, 0.0, 0.2504], ["In", 0.25, 0.25, 0.2504], ["In", 0.0, 0.5, 0.2504], ["In", 0.25, 0.75, 0.2504], ["In", 0.5, 0.0, 0.2504], ["In", 0.75, 0.25, 0.2504], ["In", 0.5, 0.5, 0.2504], ["In", 0.75, 0.75, 0.2504], ["As", 0.125, 0.375, 0.2087], ["As", 0.375, 0.125, 0.2087], ["As", 0.125, 0.875, 0.2087], ["As", 0.375, 0.625, 0.2087], ["As", 0.625, 0.375, 0.2087], ["As", 0.875, 0.125, 0.2087], ["As", 0.625, 0.875, 0.2087], ["As", 0.875, 0.625, 0.2087], ["In", 0.0, 0.25, 0.167], ["In", 0.25, 0.0, 0.167], ["In", 0.0, 0.75, 0.167], ["In", 0.25, 0.5, 0.167], ["In", 0.5, 0.25, 0.167], ["In", 0.75, 0.0, 0.167], ["In", 0.5, 0.75, 0.167], ["In", 0.75, 0.5, 0.167], ["As", 0.125, 0.125, 0.1252], ["As", 0.375, 0.375, 0.1252], ["As", 0.125, 0.625, 0.1252], ["As", 0.375, 0.875, 0.1252], ["As", 0.625, 0.125, 0.1252], ["As", 0.875, 0.375, 0.1252], ["As", 0.625, 0.625, 0.1252], ["As", 0.875, 0.875, 0.1252], ["In", 0.0006, 0.9987, 0.0826], ["In", 0.2506, 0.2498, 0.0843], ["In", 0.0009, 0.4978, 0.0813], ["In", 0.2475, 0.7464, 0.0823], ["In", 0.5093, 0.9942, 0.0844], ["In", 0.7492, 0.2515, 0.0803], ["In", 0.5043, 0.4976, 0.0829], ["In", 0.7519, 0.7437, 0.0822], ["As", 0.1288, 0.3674, 0.0393], ["As", 0.3837, 0.1238, 0.0466], ["As", 0.1204, 0.8696, 0.0401], ["As", 0.3721, 0.6177, 0.0403], ["As", 0.6324, 0.3873, 0.0386], ["As", 0.881, 0.1175, 0.0362], ["As", 0.628, 0.8706, 0.04], ["As", 0.8678, 0.6148, 0.0376], ["In", 0.053, 0.2002, 0.9998], ["In", 0.2687, 0.9919, 0.0062], ["In", 0.9713, 0.7636, 0.9988], ["In", 0.2766, 0.467, 0.9977], ["In", 0.4845, 0.2658, 0.0052], ["In", 0.7717, 0.9698, 0.9959], ["In", 0.4795, 0.7635, 0.0012], ["In", 0.7399, 0.5255, 0.9842], ["B", 0.0299, 0.1853, 0.8637], ["B", 0.8188, 0.8123, 0.5762], ["O", 0.2044, 0.8233, 0.8295], ["O", 0.7737, 0.8751, 0.6031], ["O", 0.8223, 0.0704, 0.7589], ["O", 0.6531, 0.1616, 0.4373], ["O", 0.2021, 0.553, 0.9554], ["B", 0.3823, 0.3883, 0.4736], ["Sr", 0.385, 0.7376, 0.5994], ["O", 0.5182, 0.8387, 0.6323], ["B", 0.8685, 0.9867, 0.7395], ["Sr", 0.5371, 0.3544, 0.9183], ["O", 0.2745, 0.519, 0.7173], ["O", 0.4824, 0.8378, 0.5456], ["O", 0.1174, 0.6886, 0.5345], ["Sr", 0.1937, 0.8694, 0.4919], ["O", 0.2313, 0.6813, 0.8741], ["B", 0.9649, 0.2725, 0.9251], ["B", 0.0956, 0.5871, 0.9516], ["O", 0.7025, 0.1033, 0.8415], ["Sr", 0.1085, 0.2672, 0.7882], ["O", 0.1382, 0.1754, 0.8699], ["O", 0.3671, 0.0713, 0.9038], ["Sr", 0.4937, 0.6703, 0.5079], ["O", 0.0899, 0.931, 0.6568], ["O", 0.9925, 0.3426, 0.5556], ["B", 0.024, 0.3642, 0.7068], ["B", 0.2716, 0.2301, 0.6447], ["Sr", 0.1213, 0.1145, 0.6975], ["O", 0.5434, 0.549, 0.9194], ["O", 0.9593, 0.2442, 0.8885], ["O", 0.2067, 0.2736, 0.672], ["O", 0.3348, 0.3023, 0.624], ["O", 0.8302, 0.5566, 0.6331], ["B", 0.1722, 0.8588, 0.6499], ["B", 0.9207, 0.5024, 0.7954], ["O", 0.8945, 0.7385, 0.657], ["Sr", 0.6973, 0.0219, 0.4855], ["B", 0.6947, 0.6078, 0.4727], ["B", 0.3931, 0.9069, 0.5491], ["Sr", 0.4618, 0.635, 0.7014], ["Sr", 0.8512, 0.2085, 0.5741], ["O", 0.2518, 0.8726, 0.6249], ["O", 0.2084, 0.1005, 0.7586], ["B", 0.5684, 0.3424, 0.7167], ["Sr", 0.8116, 0.2054, 0.7109], ["O", 0.8295, 0.595, 0.9405], ["Sr", 0.0028, 0.8143, 0.709], ["Sr", 0.8118, 0.2828, 0.8414], ["B", 0.6479, 0.7729, 0.8453], ["B", 0.6687, 0.0828, 0.6473], ["O", 0.204, 0.6547, 0.4553], ["O", 0.61, 0.1871, 0.517], ["O", 0.4359, 0.5821, 0.809], ["Sr", 0.6861, 0.8238, 0.6638], ["B", 0.9256, 0.5791, 0.9216], ["O", 0.8388, 0.3699, 0.4422], ["O", 0.8536, 0.8779, 0.7514], ["O", 0.6654, 0.6711, 0.7049], ["O", 0.4964, 0.7195, 0.7657], ["Sr", 0.5952, 0.9666, 0.586], ["O", 0.0819, 0.0213, 0.465], ["O", 0.7432, 0.8121, 0.832], ["O", 0.4759, 0.9995, 0.4636], ["O", 0.6521, 0.3373, 0.8079], ["B", 0.6465, 0.1316, 0.9575], ["B", 0.4417, 0.1391, 0.8877], ["O", 0.2089, 0.0806, 0.509], ["B", 0.2365, 0.7872, 0.7068], ["O", 0.1799, 0.4443, 0.7691], ["B", 0.0445, 0.8957, 0.8909], ["O", 0.408, 0.0146, 0.5596], ["O", 0.5431, 0.0884, 0.8779], ["O", 0.3084, 0.612, 0.5392], ["O", 0.5823, 0.8367, 0.4675], ["O", 0.3239, 0.3516, 0.5027], ["O", 0.0734, 0.6966, 0.9589], ["O", 0.4777, 0.4502, 0.477], ["Sr", 0.3824, 0.4257, 0.7681], ["B", 0.2994, 0.126, 0.7787], ["O", 0.6284, 0.2959, 0.6897], ["O", 0.8625, 0.8554, 0.9677], ["Sr", 0.5357, 0.2739, 0.6303], ["O", 0.747, 0.1865, 0.9587], ["B", 0.9829, 0.3137, 0.6436], ["Sr", 0.9191, 0.7009, 0.513], ["B", 0.5035, 0.5393, 0.6151], ["O", 0.5095, 0.5723, 0.5782], ["Sr", 0.2482, 0.0137, 0.8535], ["Sr", 0.4495, 0.6496, 0.8729], ["O", 0.9377, 0.6281, 0.8886], ["O", 0.7451, 0.3796, 0.75], ["O", 0.0198, 0.2759, 0.7285], ["Sr", 0.4006, 0.9683, 0.6608], ["O", 0.3744, 0.3518, 0.9709], ["B", 0.7704, 0.2956, 0.9513], ["O", 0.3562, 0.3666, 0.4373], ["O", 0.5901, 0.4836, 0.63], ["O", 0.5671, 0.2936, 0.7525], ["O", 0.8931, 0.8663, 0.5514], ["O", 0.0394, 0.7581, 0.462], ["O", 0.3624, 0.0434, 0.7957], ["B", 0.8969, 0.9834, 0.5539], ["O", 0.5871, 0.697, 0.823], ["O", 0.4202, 0.2428, 0.8777], ["Sr", 0.7073, 0.529, 0.575], ["O", 0.0144, 0.5223, 0.9376], ["O", 0.1783, 0.7646, 0.6736], ["O", 0.7796, 0.6797, 0.4676], ["Sr", 0.2265, 0.4588, 0.6534], ["O", 0.1503, 0.2097, 0.463], ["O", 0.3688, 0.8839, 0.9772], ["B", 0.1463, 0.1052, 0.4791], ["O", 0.9545, 0.2091, 0.6387], ["O", 0.3265, 0.2343, 0.7862], ["O", 0.0542, 0.256, 0.9455], ["O", 0.4617, 0.7111, 0.9438], ["O", 0.8273, 0.9152, 0.4467], ["O", 0.5483, 0.1848, 0.9588], ["Sr", 0.8433, 0.9862, 0.818], ["O", 0.6989, 0.3782, 0.9573], ["O", 0.8733, 0.321, 0.9396], ["B", 0.5017, 0.6636, 0.7975], ["O", 0.6844, 0.5508, 0.5046], ["Sr", 0.057, 0.6752, 0.8398], ["Sr", 0.6749, 0.3589, 0.4837], ["O", 0.1633, 0.4242, 0.5707], ["Sr", 0.7243, 0.7242, 0.766], ["O", 0.8009, 0.7053, 0.5693], ["O", 0.6699, 0.2378, 0.8874], ["Sr", 0.3617, 0.4182, 0.5666], ["Sr", 0.2534, 0.7593, 0.9382], ["B", 0.5395, 0.626, 0.9455], ["B", 0.6016, 0.261, 0.5458], ["Sr", 0.1954, 0.0217, 0.5834], ["O", 0.2714, 0.1176, 0.6395], ["Sr", 0.331, 0.8494, 0.7738], ["O", 0.961, 0.8732, 0.8717], ["O", 0.6534, 0.019, 0.9564], ["O", 0.2891, 0.8643, 0.5475], ["O", 0.6106, 0.7889, 0.8801], ["B", 0.2121, 0.6501, 0.537], ["O", 0.9775, 0.0312, 0.5741], ["O", 0.9462, 0.4106, 0.8085], ["Sr", 0.8031, 0.7712, 0.9071], ["O", 0.3445, 0.8167, 0.7054], ["O", 0.0409, 0.3795, 0.6191], ["O", 0.0916, 0.4555, 0.7097], ["O", 0.5174, 0.4412, 0.7144], ["O", 0.9511, 0.3682, 0.6765], ["Sr", 0.4051, 0.1504, 0.513], ["O", 0.905, 0.6021, 0.7872], ["B", 0.4815, 0.8846, 0.4628], ["O", 0.6158, 0.6077, 0.4451], ["B", 0.0652, 0.3804, 0.5809], ["B", 0.1836, 0.4756, 0.7338], ["O", 0.3493, 0.8352, 0.8742], ["O", 0.7284, 0.0288, 0.6734], ["O", 0.183, 0.1115, 0.9797], ["O", 0.4063, 0.5603, 0.6336], ["O", 0.5558, 0.0782, 0.6455], ["B", 0.0915, 0.6595, 0.4598], ["O", 0.5027, 0.2735, 0.5628], ["O", 0.8142, 0.0406, 0.5379], ["O", 0.6908, 0.3292, 0.5525], ["Sr", 0.5122, 0.1851, 0.8097], ["Sr", 0.7121, 0.4892, 0.687], ["O", 0.9373, 0.0074, 0.7099], ["B", 0.6455, 0.144, 0.8704], ["O", 0.1323, 0.9149, 0.9073], ["O", 0.9768, 0.1515, 0.8328], ["Sr", 0.1181, 0.3822, 0.5037], ["B", 0.8662, 0.6483, 0.643], ["O", 0.0345, 0.5586, 0.4659], ["O", 0.6066, 0.6331, 0.9759], ["O", 0.1777, 0.7879, 0.7382], ["Sr", 0.2459, 0.2214, 0.9274], ["O", 0.3855, 0.8221, 0.4592], ["Sr", 0.9039, 0.0073, 0.6388], ["B", 0.2613, 0.7799, 0.8588], ["O", 0.7208, 0.135, 0.6184], ["Sr", 0.4958, 0.9217, 0.919], ["B", 0.663, 0.3427, 0.7713]]}, "definitions": "The barrier for holes is the channel's valence edge less the insulator's, and that for electrons is the insulator's conduction edge less the channel's. By our own rule, the glass's valence edge passes over one filled level for every 20 anions, which in oxides usually puts it 0.2 to 0.7 eV under the highest, and with nitrogen can put it further. Its conduction edge passes over up to as many empty levels that are spread over fewer than ten atoms.", "run_times": ["r²SCAN and HSE06 on the channel's crystal in our DFT code (8 atoms): 52 s on 16 vCPUs (AMD EPYC).", "melt, quench and vibrations of the glass with PET-MAD, 6 runs (117 atoms): 2,378 to 2,568 s each on 4 vCPUs (AMD EPYC).", "r²SCAN relaxation of the glass in our DFT code, 6 runs (117 atoms): 240 to 799 s each on 16 vCPUs (AMD EPYC, Intel Xeon).", "levels of the glass in our DFT code, once with HSE06 and twice with dielectric-dependent PBE0, 6 runs (117 atoms): 255 to 711 s each on 16 vCPUs (AMD EPYC, Intel Xeon).", "melt and quench of the insulator on the channel with PET-MAD, 10 runs (271 atoms): 729 to 1,954 s each on 16 vCPUs (AMD EPYC, Intel Xeon).", "r²SCAN relaxation of the stack in our DFT code, 10 runs (271 atoms): 313 to 844 s each on 16 vCPUs (AMD EPYC, Intel Xeon)."]}